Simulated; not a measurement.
{"formula": "Y5Sb3", "space_group": "P6_3/mcm", "property": "phonon-limited electrical resistivity", "method": {"name": "An attempt at harmonic phonons and their coupling to each spin's electrons by linear response in PBEsol, without spin–orbit coupling", "program": "dft", "known_error": "It leaves out magnons and disorder of the spins, and in our tests it gave 0.24 to 0.79 times the measured resistivities of seven magnets that are ordered at 300 K, and Fe's current a polarisation of 21%, against 77% measured in a film (arXiv:2412.20531)."}, "notes": ["It's in PBEsol since the DFT code's linear response in r²SCAN doesn't take magnets."], "caution": "The crystal's structure or ground state is in some doubt; see the notes after the results.", "structure": {"cell": {"a": 8.953, "c": 6.298}, "sites": [["Y", "4d", "1/3", "2/3", 0], ["Y", "6g", 0.2485, 0, 0.25], ["Sb", "6g", 0.6125, 0, 0.25]], "relaxed_in": "r²SCAN+rVV10", "starting_structure": "a calculated one from the Materials Project"}, "values": {"resistivity_300K_microohm_cm": null}, "ground_state": {"method": "r²SCAN+rVV10", "program": "dft", "energy_above_hull_meV_per_atom": 0, "magnetic_order": "ferromagnetic", "kind_of_order_is_decided_in_this_method": false}, "notes_on_the_results": {"notes": ["No value is given. PBEsol loses its moments, so the response would be of another state than the ground state's. Either state may be the real one.", "The remaining notes are on the crystal's structure and ground state.", "Learned potentials relaxed some other structures of this formula and put them higher, and DFT didn't calculate them, so one may still be lower.", "The magnetic order is undecided, since the lowest states are too close to rank with confidence. DFT often gives a metal weak moments that the real one lacks, so this one's may not be real."]}, "run_times": {"this_property": ["PBEsol single point, 2 runs (16 atoms): 18 s (36 k-points, spin-polarised) and 26 s (288 k-points) on 4 vCPUs (AMD EPYC).", "PBEsol single point (16 atoms, 288 k-points, spin-polarised): 20 s on 16 vCPUs (AMD EPYC).", "PBEsol relaxation (16 atoms, 150 k-points, 5 steps): 10 s on 16 vCPUs (AMD EPYC).", "Together these used 11 vCPU-minutes."]}}